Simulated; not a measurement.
{"formula": "K3GdAs2S8", "space_group": "C2/c", "property": "band gap and magnetic moments under pressure", "method": {"name": "r²SCAN+rVV10, from cells of slightly less and more volume with the shape and atoms relaxed, at 0 K", "program": "dft", "known_error": "In our tests of r²SCAN on nine mostly stiff crystals without moments, the gap's dE/d ln V was on average 1.0 eV from the measured one and its dE/dP 7 meV per GPa, though a soft crystal's error per GPa can be many times that, and those tests say nothing of a magnet's slopes."}, "notes": ["The remaining notes are on the crystal's structure and ground state.", "The gap in r²SCAN+rVV10 is typically 20 to 30% too narrow, by our tests.", "r²SCAN+rVV10 can choose the wrong magnetic order, or give one to a crystal that really has none."], "caution": "The crystal's structure or ground state is in some doubt; see the notes after the results.", "values": {"gap_slope_with_pressure_meV_per_GPa": -55.8, "gap_slope_with_log_volume_eV": 1.01, "least_direct_gap_slope_with_log_volume_eV": 1.04, "log_moment_slope_with_log_volume": 0.0, "hydrostatic_bulk_modulus_GPa": 18.1}, "structure": {"cell": {"a": 10.342, "b": 18.553, "c": 8.749, "beta": 116.55}, "sites": [["K", "4a", 0, 0, 0], ["K", "4e", 0, 0.2359, 0.25], ["K", "4e", 0, 0.4947, 0.25], ["Gd", "4e", 0, 0.7435, 0.25], ["As", "8f", 0.2192, 0.3782, 0.1032], ["S", "8f", 0.0122, 0.3568, 0.5186], ["S", "8f", 0.1817, 0.1758, 0.65], ["S", "8f", 0.2002, 0.172, 0.0627], ["S", "8f", 0.246, 0.0084, 0.8728]], "relaxed_in": "r²SCAN+rVV10", "starting_structure": "a measured one from the Crystallography Open Database"}, "ground_state": {"method": "r²SCAN+rVV10", "program": "dft", "energy_above_hull_meV_per_atom": 0, "band_gap_eV": 1.99, "magnetic_order": "ferromagnetic", "kind_of_order_is_decided_in_this_method": false}, "notes_on_the_results": {"notes": ["With 2% less and more volume (steps of 0.02 in ln V), and the shape and atoms relaxed, in the same magnetic order, the pressure changes by +0.39 and −0.34 GPa, which is a bulk modulus of 18.1 GPa. Each 1% of volume changes a by 0.23%, b by 0.47% and c by 0.42%, and the angles too.", "The r²SCAN+rVV10 gap changes by −20 meV when squeezed and by +20 meV when stretched, so dE/d ln V is 1.01 eV and dE/dP is −55.8 meV per GPa.", "The least direct gap changes by −20 meV when squeezed and by +21 meV when stretched, so its dE/d ln V is 1.04 eV and its dE/dP is −57.5 meV per GPa.", "The integral of the spin density's size, which is 0.52 μB per atom, changes by −0.01% when squeezed and by +0.01% when stretched, so d ln m/d ln V is 0.00. The net moment doesn't change.", "The remaining notes are on the crystal's structure and ground state.", "The magnetic order is undecided, since the lowest states are too close to rank with confidence."]}, "run_times": {"this_property": ["r²SCAN+rVV10 relaxation in a fixed cell, 7 runs (28 atoms, 48 k-points, spin-polarised): from 57 s (3 steps) to 2.1 min (5 steps) on 16 vCPUs (AMD EPYC), summing to 10 min.", "r²SCAN+rVV10 single point with band energies, 3 runs (28 atoms, 48 k-points, bands at 39 k-points, spin-polarised): 46 to 48 s each on 16 vCPUs (AMD EPYC), summing to 2.3 min.", "Together these used 3.4 vCPU-hours."]}}